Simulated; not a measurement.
{"material": "amorphous Zr₃₅Te₆₅ oxide", "nominal_atomic_percent": {"O": 66.67, "Te": 21.67, "Zr": 11.67}, "how_its_cells_were_made": "The learned potential PET-MAD-S 1.6 cooled 6 melts of about 102 atoms (starting temperature 3300 to 4200 K) at 72 to 93 K/ps, with its pressure corrected to DFT's, to 45% of their starting temperature, and then to 300 K in a few ps. VASP, in r²SCAN+rVV10 without spin, then relaxed each glass's atoms and volume at 0 K. Springs kept the hot anions from pairing. So fast a quench leaves more disorder than a real glass has, and the composition may really crystallise or unmix.", "cell": "Number 5 of 6. One cell's values scatter about the glass's.", "atoms_in_the_cell": {"O": 68, "Te": 22, "Zr": 12}, "structure": {"method": "A learned potential's quench, last relaxed in r²SCAN+rVV10 by our DFT code.", "cubic_cell_side_angstrom": 11.591, "positions_angstrom": {"O": [[9.12, 2.55, 8.25], [0.69, 7.9, 4.44], [10.93, 6.77, 10.38], [0.76, 4.24, 1.23], [5.07, 0.99, 9.37], [3.02, 2.0, 5.02], [3.1, 1.79, 2.21], [11.47, 10.2, 5.98], [8.67, 6.7, 4.9], [5.76, 2.66, 4.59], [6.35, 3.59, 9.59], [8.05, 1.6, 3.89], [1.6, 2.02, 11.53], [8.49, 6.91, 2.43], [8.96, 9.1, 9.28], [10.4, 1.31, 0.41], [4.12, 3.36, 11.16], [5.02, 10.17, 3.74], [6.29, 1.8, 0.23], [1.76, 5.16, 10.2], [4.1, 9.32, 7.47], [3.49, 7.25, 5.49], [3.95, 4.89, 8.36], [7.51, 11.03, 2.64], [10.12, 5.31, 0.62], [7.33, 9.7, 11.4], [1.51, 8.36, 7.31], [11.55, 1.54, 9.24], [2.35, 2.57, 9.02], [8.0, 7.05, 11.07], [8.19, 6.87, 8.04], [6.33, 10.5, 8.9], [7.18, 0.84, 7.25], [11.15, 5.85, 5.32], [4.15, 9.06, 10.62], [3.92, 4.16, 2.66], [10.04, 8.93, 3.8], [2.72, 5.71, 1.05], [0.56, 3.13, 6.78], [6.1, 7.48, 6.72], [0.65, 2.43, 3.52], [7.17, 3.43, 2.2], [10.5, 5.11, 8.25], [5.6, 6.22, 1.91], [8.25, 0.49, 10.32], [7.41, 4.94, 6.58], [1.0, 0.05, 1.92], [0.43, 10.98, 10.92], [6.28, 10.04, 6.36], [11.57, 7.18, 1.94], [2.85, 9.98, 5.29], [3.7, 8.32, 1.71], [5.32, 10.94, 0.95], [1.57, 5.61, 7.68], [9.54, 1.07, 5.9], [6.22, 7.85, 4.09], [4.47, 6.2, 10.58], [1.86, 4.88, 4.92], [10.58, 7.58, 7.02], [10.53, 4.68, 3.21], [6.12, 7.86, 9.27], [10.88, 3.78, 10.28], [9.71, 3.84, 5.84], [1.68, 8.03, 11.33], [10.34, 11.52, 3.59], [8.92, 9.69, 6.82], [8.5, 3.27, 11.21], [4.69, 2.66, 7.05]], "Te": [[6.64, 3.63, 11.51], [8.38, 2.49, 6.52], [10.59, 9.3, 7.6], [6.48, 5.98, 7.86], [2.4, 9.99, 7.11], [3.83, 6.08, 2.57], [1.59, 0.97, 10.0], [5.55, 7.65, 11.05], [9.71, 5.34, 10.11], [0.11, 9.73, 4.14], [4.18, 3.42, 5.4], [8.72, 11.45, 4.52], [8.89, 8.66, 11.13], [7.18, 6.3, 3.62], [1.97, 1.09, 3.49], [10.55, 3.73, 1.58], [11.05, 11.25, 0.93], [6.41, 1.91, 2.91], [6.12, 9.79, 2.27], [5.55, 0.03, 7.52], [2.88, 6.25, 9.11], [2.85, 9.33, 0.41]], "Zr": [[4.43, 3.01, 9.14], [7.27, 8.96, 7.83], [0.64, 3.85, 8.57], [9.44, 5.8, 6.59], [4.8, 8.78, 5.39], [2.77, 3.45, 0.98], [0.14, 3.84, 5.0], [6.4, 11.58, 10.8], [9.57, 1.89, 10.09], [10.4, 6.87, 3.55], [1.62, 6.68, 5.85], [0.69, 6.31, 0.37]]}}, "density": {"method": "The volume that VASP's r²SCAN+rVV10 gave after the learned potential's quench.", "known_error": "It was 4% from the measured density (root mean square) in 45 oxide glasses and dense films.", "g_per_cm3": 5.32}, "thermal_conductivity": {"method": "Calculated by the harmonic theory of Allen and Feldman, in r²SCAN+rVV10 without spin, by our plane-wave PAW DFT code. That relaxed the cell's atoms again at its volume, to 0.003 eV/Å, and found its force constants by perturbation theory, at 500 eV and Γ. They were interpolated to 4×4×4 wavevectors, with the long-ranged forces of the Born charges. A mode's diffusivity sums its couplings to the others by the heat flux, and we gave that sum's delta function a Gaussian's standard deviation of 0.96 meV, which is four spacings of the lower half of the modes. The modes have Bose–Einstein statistics, and the structure is frozen at every temperature. Anharmonicity, the long free paths of sound waves, any electrons' heat and a film's interfaces are left out.", "known_error": "It usually reads low, and it failed its check on films. For about 55 bulk oxide glasses at room temperature, it gave a median 0.8 of the measured value, and 0.65 to 1.1 for eight in ten. About a quarter of those were measured as diffusivities, which we multiplied by our own heat capacities. For 19 oxide and nitride films the median was 0.8 too, but that range was 0.5 to 1.6, and it predicted the changes between one laboratory's films no better than assuming none. In–Zn and In–Ga–Zn oxides read 0.45 to 0.75, and no oxide of Hf or Zr could be checked. Other temperatures are nearly unchecked, and the cold values can be much lower still, as Si₃N₄'s was at 100 K.", "at_300_k_w_per_m_k": 0.565, "along_x_y_and_z_at_300_k_w_per_m_k": [0.608, 0.49, 0.597], "by_temperature_w_per_m_k": {"100 K": 0.305, "150 K": 0.406, "200 K": 0.477, "250 K": 0.528, "300 K": 0.565, "400 K": 0.611, "500 K": 0.638, "600 K": 0.654}}, "dielectric_response": {"method": "Perturbation theory in r²SCAN+rVV10 by our DFT code, on a shifted 2×2×2 mesh, with the ions' part from the harmonic modes at Γ. One soft mode can dominate that part in a cell.", "known_error": "These weren't themselves checked against measurements. In 356 oxide cells both constants were a median 2% above those of a method in VASP, whose static constant erred by about 25% against measured oxides. That one was 1.6 to 1.8 times too high for five of nine films with much La or Zr, and only 0.4 to 0.6 of the four highest measured constants, those of Nb₂O₅, SrTa₂O₆, LaLuO₃ and a bismuth borate.", "electronic_dielectric_constant": 4.36, "static_dielectric_constant": 18.2, "mean_born_charges_e": {"O": -2.25, "Te": 4.05, "Zr": 5.33}}, "run_times": ["r²SCAN+rVV10 relaxation, perturbation theory with a field and Allen–Feldman sums in our DFT code (102 atoms): 889 s on 16 vCPUs (AMD EPYC)."]}